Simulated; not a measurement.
{"material": "amorphous Hf₀.₆Y₀.₄O₁.₅₄N₀.₁₇ on SiGe", "family": "amorphous insulators on silicon, germanium and other cubic channels", "design": {"channel": "SiGe", "host": "Hf", "guest": "Y", "share": 0.4, "nitrogen": 0.1}, "what": "one cell of amorphous Hf₀.₆Y₀.₄O₁.₅₄N₀.₁₇", "formula": "Hf21Y14N6O54", "method": "Quenched from the melt with the learned potential PET-MAD, which also gave the vibrations, and relaxed with its cell in r²SCAN (our DFT code). The gap with vibrations is from one snapshot, so its difference from the gap at rest is noisy. A gap is at Γ. It passes over one filled level for every 20 anions, and up to as many empty ones that are spread over fewer than ten atoms. The optical permittivity is from r²SCAN in VASP.", "check_against_measurements": {"summary": "This method failed its check, against internal photoemission from one group on 12 channels and photoemission from seven groups on silicon. Between channels, a change in the insulator's conduction edge over the channel's valence edge was 0.68 eV off (root mean square), where 0.5 was allowed and predicting no change gives 0.70. A change of insulator was 0.69 eV off for electrons, against 0.64, and 0.87 for holes, against 0.92. Without silica, both were about twice as far off as predicting no change. Against internal photoemission, the conduction edges of insulators other than silica lay 0.5 eV too low on silicon, on average, and 0.5 eV too high on germanium. Barriers for holes were 0.7 eV too high on average, and Al₂O₃'s and HfO₂'s on silicon 0.9 to 2.3 eV too high. Nine of the alloy channels weren't compared, SiGe among them. The channel's gap, which the barrier for electrons subtracts, is unchecked, as are the density, the permittivity and the bonds.", "properties": {}}, "caveats": ["By our own rule, a cell is partly crystallised if its cations' strongest Bragg peak is over half a perfect crystal's. Glassy ones have 0.15 to 0.4 of it, and some lie between.", "The hybrid's gaps of these glasses can miss those of real films by about 2 eV either way. Silica's is 9.9 eV against a measured 8.9 (Afanas'ev and Stesmans, 2000)."], "quench_ps": 13.8, "partly_crystallised": false, "density_g_cm3": 7.115, "optical_permittivity_zz": 3.969, "gap_ev": {"r2scan": 3.413, "hse06": 4.315, "dielectric_dependent_pbe0": 5.066, "dielectric_dependent_pbe0_with_vibrations": 5.041}, "cations": {"Hf": {"anions_around": 5.857, "median_bond_angstrom": 2.089}, "Y": {"anions_around": 6.071, "median_bond_angstrom": 2.307}}, "largest_force_left_ev_angstrom": 0.059, "structure_from_learned_potential": {"lattice_angstrom": [[11.152, 0.0, 0.0], [0.0, 11.152, 0.0], [0.0, 0.0, 11.152]], "sites_fractional": [["Y", 0.215, 0.6707, 0.7067], ["Hf", 0.4323, 0.4459, 0.294], ["O", 0.4432, 0.9988, 0.5554], ["Hf", 0.27, 0.3543, 0.0242], ["O", 0.9695, 0.0846, 0.7701], ["N", 0.8146, 0.6114, 0.5865], ["O", 0.2699, 0.8264, 0.124], ["Hf", 0.2051, 0.6593, 0.14], ["O", 0.4032, 0.0174, 0.075], ["Y", 0.4362, 0.885, 0.2374], ["O", 0.1681, 0.2195, 0.07], ["O", 0.8347, 0.2358, 0.2645], ["Hf", 0.7743, 0.77, 0.6642], ["O", 0.8851, 0.1672, 0.998], ["O", 0.7944, 0.3289, 0.5791], ["O", 0.4144, 0.4851, 0.9814], ["O", 0.911, 0.4224, 0.0683], ["O", 0.1599, 0.4831, 0.0871], ["O", 0.0522, 0.2793, 0.3717], ["O", 0.3954, 0.3253, 0.1586], ["Hf", 0.0398, 0.8485, 0.9148], ["O", 0.3629, 0.7755, 0.3809], ["Y", 0.2129, 0.0415, 0.1245], ["O", 0.2313, 0.5403, 0.5633], ["Hf", 0.801, 0.3186, 0.943], ["O", 0.9167, 0.3768, 0.8211], ["Y", 0.5199, 0.6313, 0.9039], ["O", 0.3335, 0.7099, 0.8729], ["O", 0.9185, 0.9427, 0.0251], ["Y", 0.9363, 0.6923, 0.3978], ["Hf", 0.903, 0.4701, 0.6584], ["Y", 0.6743, 0.1867, 0.6435], ["Y", 0.0878, 0.2469, 0.7627], ["Hf", 0.1344, 0.1016, 0.3979], ["N", 0.1081, 0.6385, 0.2896], ["O", 0.263, 0.9857, 0.3323], ["O", 0.0474, 0.0558, 0.2407], ["Hf", 0.3558, 0.8628, 0.9584], ["O", 0.4437, 0.5475, 0.4396], ["O", 0.2821, 0.2079, 0.4196], ["O", 0.2546, 0.2593, 0.6626], ["Hf", 0.2607, 0.6255, 0.4047], ["Hf", 0.7316, 0.9177, 0.4008], ["Y", 0.0431, 0.432, 0.241], ["N", 0.7221, 0.1161, 0.4517], ["O", 0.0216, 0.3468, 0.6002], ["O", 0.8466, 0.8224, 0.2964], ["Hf", 0.6464, 0.1764, 0.2819], ["O", 0.029, 0.5751, 0.7405], ["O", 0.0798, 0.6937, 0.9913], ["O", 0.7771, 0.67, 0.0673], ["O", 0.1781, 0.0152, 0.5527], ["O", 0.874, 0.5266, 0.2924], ["Y", 0.0125, 0.9472, 0.6325], ["Y", 0.0423, 0.5083, 0.9233], ["O", 0.4449, 0.9629, 0.8319], ["N", 0.206, 0.3895, 0.8541], ["O", 0.3534, 0.5994, 0.2184], ["O", 0.1167, 0.8318, 0.755], ["O", 0.974, 0.0927, 0.4914], ["O", 0.1801, 0.9526, 0.9531], ["Hf", 0.7675, 0.5191, 0.1412], ["Y", 0.7165, 0.8406, 0.1183], ["Hf", 0.5395, 0.3744, 0.047], ["Hf", 0.5326, 0.8928, 0.6894], ["O", 0.1625, 0.7617, 0.5163], ["O", 0.5323, 0.2952, 0.3705], ["O", 0.4364, 0.2652, 0.9114], ["O", 0.6143, 0.8376, 0.2871], ["O", 0.8717, 0.8568, 0.5276], ["N", 0.6128, 0.7356, 0.7521], ["O", 0.3909, 0.7746, 0.6262], ["O", 0.6409, 0.8251, 0.5367], ["O", 0.6302, 0.2192, 0.0958], ["Hf", 0.8784, 0.2329, 0.4459], ["Hf", 0.8965, 0.0851, 0.1536], ["Hf", 0.2981, 0.8862, 0.5035], ["Y", 0.5343, 0.6251, 0.5889], ["O", 0.5089, 0.066, 0.32], ["O", 0.5951, 0.4715, 0.1981], ["O", 0.6864, 0.9756, 0.9761], ["O", 0.2478, 0.4412, 0.3393], ["N", 0.683, 0.453, 0.9693], ["O", 0.6902, 0.9945, 0.7176], ["Hf", 0.8158, 0.026, 0.8655], ["Hf", 0.3748, 0.3516, 0.7612], ["O", 0.7128, 0.1937, 0.8411], ["Hf", 0.4429, 0.1607, 0.4676], ["O", 0.4918, 0.2467, 0.6285], ["Y", 0.191, 0.3623, 0.5069], ["Y", 0.5366, 0.0943, 0.9566], ["O", 0.5074, 0.7911, 0.038], ["O", 0.7458, 0.0215, 0.222], ["O", 0.4557, 0.5088, 0.7265], ["O", 0.8824, 0.8577, 0.797]]}, "structure_after_r2scan": {"lattice_angstrom": [[11.008, 0.005, -0.475], [0.005, 11.309, 0.276], [-0.475, 0.276, 11.165]], "sites_fractional": [["Y", 0.237, 0.6422, 0.7325], ["Hf", 0.4153, 0.4284, 0.2886], ["O", 0.4425, 0.988, 0.5788], ["Hf", 0.2401, 0.3977, 0.9805], ["O", 0.9597, 0.1123, 0.755], ["N", 0.7539, 0.6036, 0.5644], ["O", 0.276, 0.8278, 0.1237], ["Hf", 0.2062, 0.6626, 0.1301], ["O", 0.387, 0.0327, 0.0718], ["Y", 0.4429, 0.8991, 0.248], ["O", 0.1663, 0.239, 0.9556], ["O", 0.7852, 0.3164, 0.3119], ["Hf", 0.7876, 0.7451, 0.671], ["O", 0.8925, 0.1624, 0.0333], ["O", 0.7721, 0.3301, 0.5996], ["O", 0.404, 0.4335, 0.9153], ["O", 0.8975, 0.4239, 0.0837], ["O", 0.1401, 0.49, 0.0849], ["O", 0.0424, 0.291, 0.3737], ["O", 0.3568, 0.3371, 0.1321], ["Hf", 0.0611, 0.8456, 0.8844], ["O", 0.3828, 0.7717, 0.3928], ["Y", 0.1941, 0.0641, 0.055], ["O", 0.2397, 0.5481, 0.5642], ["Hf", 0.8056, 0.3067, 0.9597], ["O", 0.8955, 0.3818, 0.8278], ["Y", 0.5548, 0.5873, 0.8939], ["O", 0.362, 0.6903, 0.9051], ["O", 0.9967, 0.9679, 0.9953], ["Y", 0.9678, 0.7259, 0.3647], ["Hf", 0.8578, 0.4776, 0.6537], ["Y", 0.673, 0.1735, 0.6571], ["Y", 0.0705, 0.282, 0.7769], ["Hf", 0.1315, 0.112, 0.3938], ["N", 0.1172, 0.6411, 0.2736], ["O", 0.3065, 0.0098, 0.364], ["O", 0.078, 0.0678, 0.2229], ["Hf", 0.3685, 0.8538, 0.9675], ["O", 0.4471, 0.5282, 0.4322], ["O", 0.269, 0.2133, 0.4537], ["O", 0.2522, 0.298, 0.7008], ["Hf", 0.2713, 0.6242, 0.4009], ["Hf", 0.7203, 0.9428, 0.4235], ["Y", 0.0372, 0.451, 0.2452], ["N", 0.7339, 0.1277, 0.4793], ["O", 0.9957, 0.3855, 0.5847], ["O", 0.9035, 0.8465, 0.2204], ["Hf", 0.6534, 0.188, 0.3004], ["O", 0.9019, 0.621, 0.7636], ["O", 0.0717, 0.7039, 0.9879], ["O", 0.6892, 0.6321, 0.0642], ["O", 0.1692, 0.9935, 0.5385], ["O", 0.8703, 0.5667, 0.2751], ["Y", 0.0039, 0.9641, 0.6232], ["Y", 0.9871, 0.5378, 0.9293], ["O", 0.4595, 0.9412, 0.8442], ["N", 0.1415, 0.4774, 0.8356], ["O", 0.3576, 0.5902, 0.2076], ["O", 0.1198, 0.799, 0.7284], ["O", 0.9796, 0.1097, 0.4859], ["O", 0.2105, 0.9442, 0.9065], ["Hf", 0.742, 0.4874, 0.1594], ["Y", 0.714, 0.8024, 0.1363], ["Hf", 0.5157, 0.3268, 0.0437], ["Hf", 0.5426, 0.8775, 0.7076], ["O", 0.1598, 0.7585, 0.4718], ["O", 0.4994, 0.2663, 0.3587], ["O", 0.4825, 0.2223, 0.8916], ["O", 0.6436, 0.832, 0.3051], ["O", 0.8776, 0.8546, 0.5083], ["N", 0.6351, 0.7191, 0.7627], ["O", 0.3921, 0.7612, 0.6424], ["O", 0.6473, 0.8518, 0.5613], ["O", 0.6118, 0.1857, 0.1173], ["Hf", 0.8762, 0.2594, 0.4679], ["Hf", 0.907, 0.0186, 0.1537], ["Hf", 0.299, 0.8732, 0.5099], ["Y", 0.5461, 0.6216, 0.5723], ["O", 0.5476, 0.0385, 0.3507], ["O", 0.5743, 0.4299, 0.1983], ["O", 0.7562, 0.9644, 0.0219], ["O", 0.2378, 0.4407, 0.3446], ["N", 0.663, 0.4142, 0.9835], ["O", 0.6828, 0.9931, 0.7616], ["Hf", 0.8423, 0.0336, 0.8724], ["Hf", 0.4254, 0.3277, 0.7489], ["O", 0.7291, 0.1841, 0.8541], ["Hf", 0.4283, 0.1286, 0.459], ["O", 0.486, 0.2305, 0.6183], ["Y", 0.1838, 0.3711, 0.5179], ["Y", 0.565, 0.0525, 0.974], ["O", 0.5287, 0.855, 0.0729], ["O", 0.781, 0.05, 0.2667], ["O", 0.5042, 0.4873, 0.7161], ["O", 0.8984, 0.8798, 0.7832]]}, "run_times": ["r²SCAN and HSE06 on the channel's crystal in our DFT code (8 atoms): 40 s on 16 vCPUs (AMD EPYC).", "melt, quench and vibrations of the glass with PET-MAD, 6 runs (95 atoms): 874 to 1,043 s each on 4 vCPUs (Intel Xeon).", "r²SCAN relaxation of the glass in our DFT code, 6 runs (95 atoms): 174 to 1,199 s each on 16 vCPUs (AMD EPYC, Intel Xeon).", "levels of the glass in our DFT code, once with HSE06 and twice with dielectric-dependent PBE0, 6 runs (95 atoms): 443 to 606 s each on 16 vCPUs (AMD EPYC, Intel Xeon).", "melt and quench of the insulator on the channel with PET-MAD, 10 runs (220 atoms): 545 to 1,591 s each on 16 vCPUs (AMD EPYC, Intel Xeon).", "r²SCAN relaxation of the stack in our DFT code, 10 runs (220 atoms): 201 to 731 s each on 16 vCPUs (AMD EPYC, Intel Xeon)."]}